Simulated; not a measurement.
{"formula": "Cs2PtI4Br2", "space_group": "I4/mmm", "property": "orbital make-up of the electronic states", "method": {"name": "r²SCAN+rVV10, with Löwdin's projections of the states", "program": "our DFT code", "known_error": "In our tests on 61 crystals, our DFT code and VASP agreed within 0.05 eV on a centre and 1 point on a share nine times in ten, but another choice of orbitals often changes a share by 10 to 60% of itself, and typically moves a centre by 0.1 eV, or by 0.3 for an early metal's d and 0.7 for a metal's p."}, "notes": ["Our DFT code projects the states on free atoms' orbitals, made orthogonal by Löwdin's method, and our own script averages over energy, so counts and shares are approximate.", "A shell's centre is the mean energy of the middle 80% of its filled states, over all its element's atoms, and its marks are the means around their 10% and 90% points. Its count includes its share of the bonds, so a formally empty shell has one too.", "Energies are from the valence-band top, and states are counted down to −12 eV, or −17 for Cs 5p, I 5p and Br 4p. A shell may have gaps between its marks, so its centre is a mean and needn't be a level. Weight in a distant band can pull a mark far out, and the centre too.", "The shares of the highest filled and the lowest empty state are means over any states that are degenerate with them. Those within 0.3 eV can differ, since a flatter band nearby can outweigh that state.", "The rest of the states lies in shells that aren't named, such as most elements' outer s, or in no orbital, as between the atoms. Most metals' empty p shells aren't projected on, so their neighbours' counts and shares take in part of that weight.", "The empty d shell of Cs isn't projected on, so the other atoms' shares take in part of that weight.", "These states are calculated without spin–orbit coupling, which would split Br 4p, Cs 5p, I 5p and Pt 5d."], "caution": "The crystal's structure or ground state is in some doubt; see the notes after the results.", "values": {"filled_shells": {"Cs 5p": {"electrons_per_atom": 6.0, "centre_eV": -7.44, "lower_mark_eV": -7.5, "upper_mark_eV": -7.4}, "Pt 5d": {"electrons_per_atom": 8.5, "centre_eV": -3.8, "lower_mark_eV": -4.9, "upper_mark_eV": -1.3}, "I 5p": {"electrons_per_atom": 5.3, "centre_eV": -1.73, "lower_mark_eV": -4.3, "upper_mark_eV": -0.6}, "Br 4p": {"electrons_per_atom": 5.4, "centre_eV": -2.29, "lower_mark_eV": -4.7, "upper_mark_eV": -1.0}}, "shares_within_0.3_eV_of_the_valence_band_top_percent": {"I 5p": 99, "the rest": 1}, "shares_within_0.3_eV_of_the_conduction_band_bottom_percent": {"I 5p": 48, "Pt 5d": 34, "Br 4p": 11, "the rest": 7}, "shares_of_the_highest_filled_state_percent": {"I 5p": 100}, "shares_of_the_lowest_empty_state_percent": {"I 5p": 52, "Pt 5d": 35, "Br 4p": 5, "the rest": 8}}, "structure": {"cell": {"a": 7.841, "c": 11.176}, "sites": [["Cs", "4d", 0, 0.5, 0.25], ["Pt", "2a", 0, 0, 0], ["I", "8h", 0.2425, 0.2425, 0], ["Br", "4e", 0, 0, 0.2239]], "relaxed_in": "r²SCAN+rVV10", "starting_structure": "a calculated one from the Alexandria database"}, "ground_state": {"method": "r²SCAN+rVV10", "program": "our DFT code", "energy_above_hull_meV_per_atom": 9, "magnetic_order": "none"}, "notes_on_the_results": {"notes": ["The highest energy at which Cs 5p holds most of the states is −7.34 eV, and the next band begins 1.75 eV above that.", "The remaining notes are on the crystal's structure and ground state.", "In r²SCAN+rVV10, a gap as narrow as this crystal's is often half the real one, or less."]}, "run_times": {"this_property": ["Our DFT code, r²SCAN+rVV10 single point with density of states (9 atoms, 6×6×6 k-mesh, 10×10×10 k-mesh for the density of states): 57 s on 16 vCPUs (Intel Xeon)."]}}